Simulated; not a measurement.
{"formula": "Ti7SiN8", "space_group": "Fm-3m", "property": "electric field gradients and quadrupole couplings", "method": {"name": "r²SCAN", "program": "dft", "known_error": "In our tests on 74 crystals, 83 quadrupole couplings of various elements lay typically 10% from the measured ones, and within 25% four times in five, though small ones can be far off."}, "notes": ["The gradients are for atoms at rest. Vzz is the tensor's principal value of largest size. A coupling is the size of eQVzz/h, for the isotope's tabulated quadrupole moment Q (Stone, IAEA, INDC(NDS)-0833, 2021). A site's number counts its element's sites in the structure's order."], "values": {"sites": {"Ti1": {"Vzz_1e21_V_per_m2": 0.0}, "Ti2": {"Vzz_1e21_V_per_m2": -0.96, "asymmetry": 0.58, "isotope": "49Ti", "quadrupole_coupling_size_MHz": 5.74, "highest_NQR_line_MHz": 1.19}, "Si": {"Vzz_1e21_V_per_m2": 0.0}, "N1": {"Vzz_1e21_V_per_m2": 0.0}, "N2": {"Vzz_1e21_V_per_m2": 2.31, "asymmetry": 0.0, "Vzz_axis": "along ⟨100⟩ (towards a neighbouring Si)", "isotope": "14N", "quadrupole_coupling_size_MHz": 1.14, "highest_NQR_line_MHz": 0.857}}}, "structure": {"cell": {"a": 8.403}, "sites": [["Ti", "4a", 0, 0, 0], ["Ti", "24d", 0, 0.25, 0.25], ["Si", "4b", 0.5, 0.5, 0.5], ["N", "8c", 0.25, 0.25, 0.25], ["N", "24e", 0.2688, 0, 0]], "relaxed_in": "r²SCAN", "starting_structure": "an ordered model of a disordered alloy, made by putting other elements into a structure from the Materials Project or the Crystallography Open Database and relaxing it with the learned potential PET-OMat"}, "ground_state": {"method": "r²SCAN", "program": "dft", "energy_above_hull_meV_per_atom": 175, "magnetic_order": "none"}, "notes_on_the_results": {"notes": ["By Löwdin's projections, N2's p orbital along the axis of Vzz holds 1.41 electrons, and the two across it 1.48 each on average. These counts move charge from anions to cations, so they compare only between sites with like neighbours, and to about 0.03 electron. In our tests an imbalance of under 0.2 electron followed the gradient poorly.", "At Ti2, a coarser mesh of k-points may change the gradient by up to a quarter, or by 0.04 × 10²¹ V/m² where it is small."]}, "run_times": {"this_property": ["r²SCAN single point with electric field gradients, 2 runs (16 atoms): 9 s (9×9×9 k-mesh) and 13 s (11×11×11 k-mesh) on 4 vCPUs (AMD EPYC).", "r²SCAN single point (16 atoms, 11×11×11 k-mesh): 11 s on 4 vCPUs (AMD EPYC).", "Together these used 2.2 vCPU-minutes."]}}